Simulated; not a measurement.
{"material": "amorphous Ti₀.₉Al₀.₁O₁.₆₇N₀.₁₉ on GaN", "family": "amorphous insulators on GaN and silicon carbide", "design": {"channel": "GaN", "host": "Ti", "guest": "Al", "share": 0.1, "nitrogen": 0.1}, "what": "one periodic stack of amorphous Ti₀.₉Al₀.₁O₁.₆₇N₀.₁₉ and GaN(0001), with two interfaces", "formula": "Al4Ga120Ti36H18N128O75", "method": "Quenched from the melt with the learned potential PET-MAD, and partly relaxed in r²SCAN with the channel's inner planes held. The barriers use this stack's line-up, HSE06 edges for the channel, and dielectric-dependent PBE0 edges for the vibrating glass. The channel is two mirrored halves, whose backs are capped with hydrogen and face each other across a gap.", "check_against_measurements": {"summary": "Barriers for holes were compared with 18 photoemission values from three groups, mostly of simple oxides on GaN. A change of insulator within one group's values was 0.63 eV off, against 1.03 eV for predicting no change, but among the metal oxides alone it was hardly better than predicting no change. Barriers for electrons failed the same check (1.6 eV off, no better than no change), and oxynitrides, the interface's own dipole and the other properties are unchecked.", "properties": {"barrier for holes": {"bar": "missed, with an error in a change of 0.63 eV, where 0.5 was allowed and predicting no change gives 1.03", "least_change_taken_as_resolved": "0.65 eV"}}, "failed": {"barrier for electrons": "an error in a change of 1.63 eV, against a bar of 0.50 and 1.60 for predicting no change"}}, "known_limit": "Against 12 measured cases on GaN and SiC, ten of this method's conduction edges were within about 0.8 eV, as often high as low. MgO's was about 3 eV too low, and that of an oxide of Al and Ti 1.5 eV too high. So a change in the barrier for electrons between insulators was no better than predicting none.", "caveats": ["By our own rule, a cell is partly crystallised if its cations' strongest Bragg peak is over half a perfect crystal's. Glassy ones have 0.15 to 0.4 of it, and some lie between.", "The hybrid's gaps of these glasses can miss those of real films by about 2 eV either way. Silica's is 9.9 eV against a measured 8.9 (Afanas'ev and Stesmans, 2000), and MgO's barriers on GaN are 2.3 eV for holes and 0.1 for electrons, against a measured 1.2 and 2.8 (Supardan and colleagues, 2019)."], "why_null": "On GaN, this method put the conduction edge about 3 eV too low for MgO, and 1.5 eV too high for an oxide of Al and Ti, so it gives no barrier for electrons for insulators like those.", "against_photoemission": "This very pair wasn't compared. In the check's TiO₂ on GaN, the insulator's conduction edge over the channel's valence edge is 0.53 eV above one group's measured value, and the barrier for holes is 0.34 eV above one group's measured value. Nitrogen moves the valence edge, and this design may miss by another amount.", "quench_ps": 14.1, "partly_crystallised": false, "strongest_bragg_peak_of_the_cations": 0.351, "barriers_ev": {"electrons": null, "holes": 0.542}, "r2scan_gap_at_one_k_point_ev": 2.176, "largest_force_left_ev_angstrom": 0.096, "structure_from_learned_potential": {"lattice_angstrom": [[9.567, 5.524, 0.0], [-9.567, 5.524, 0.0], [0.0, 0.0, 45.665]], "sites_fractional": [["Ga", 0.0044, 0.5058, 0.6113], ["Ga", 0.1698, 0.839, 0.6138], ["Ga", 0.9986, 0.9993, 0.6155], ["Ga", 0.1638, 0.3345, 0.617], ["Ga", 0.3343, 0.6656, 0.6135], ["Ga", 0.3351, 0.1684, 0.6145], ["Ga", 0.4967, 0.4989, 0.6147], ["Ga", 0.6676, 0.8326, 0.6139], ["Ga", 0.5019, 0.9996, 0.614], ["Ga", 0.6724, 0.3361, 0.6142], ["Ga", 0.8348, 0.665, 0.6135], ["Ga", 0.8315, 0.166, 0.6151], ["N", 0.1724, 0.6737, 0.5992], ["N", 0.337, 0.0031, 0.6], ["N", 0.1658, 0.1687, 0.6022], ["N", 0.3291, 0.4967, 0.6], ["N", 0.501, 0.8319, 0.6004], ["N", 0.5029, 0.3346, 0.6014], ["N", 0.6651, 0.6628, 0.6003], ["N", 0.8337, 0.0013, 0.6003], ["N", 0.6669, 0.1671, 0.6005], ["N", 0.8357, 0.5019, 0.5987], ["N", 0.0017, 0.8345, 0.6002], ["N", 0.9998, 0.3343, 0.6009], ["Ga", 0.168, 0.6683, 0.557], ["Ga", 0.334, 0.0004, 0.5575], ["Ga", 0.1662, 0.1672, 0.5585], ["Ga", 0.3322, 0.4991, 0.5577], ["Ga", 0.5002, 0.833, 0.5576], ["Ga", 0.5006, 0.3337, 0.5581], ["Ga", 0.6661, 0.6658, 0.5577], ["Ga", 0.8336, 0.0002, 0.5578], ["Ga", 0.6672, 0.1669, 0.5578], ["Ga", 0.8333, 0.5004, 0.5568], ["Ga", 0.0003, 0.8337, 0.5576], ["Ga", 0.0003, 0.3329, 0.5579], ["N", 0.0, 0.5, 0.5435], ["N", 0.1667, 0.8333, 0.5435], ["N", 0.0, 0.0, 0.5435], ["N", 0.1667, 0.3333, 0.5435], ["N", 0.3333, 0.6667, 0.5435], ["N", 0.3333, 0.1667, 0.5435], ["N", 0.5, 0.5, 0.5435], ["N", 0.6667, 0.8333, 0.5435], ["N", 0.5, 0.0, 0.5435], ["N", 0.6667, 0.3333, 0.5435], ["N", 0.8333, 0.6667, 0.5435], ["N", 0.8333, 0.1667, 0.5435], ["Ga", 0.0, 0.5, 0.5007], ["Ga", 0.1667, 0.8333, 0.5007], ["Ga", 0.0, 0.0, 0.5007], ["Ga", 0.1667, 0.3333, 0.5007], ["Ga", 0.3333, 0.6667, 0.5007], ["Ga", 0.3333, 0.1667, 0.5007], ["Ga", 0.5, 0.5, 0.5007], ["Ga", 0.6667, 0.8333, 0.5007], ["Ga", 0.5, 0.0, 0.5007], ["Ga", 0.6667, 0.3333, 0.5007], ["Ga", 0.8333, 0.6667, 0.5007], ["Ga", 0.8333, 0.1667, 0.5007], ["N", 0.1667, 0.6667, 0.4867], ["N", 0.3333, 1.0, 0.4867], ["N", 0.1667, 0.1667, 0.4867], ["N", 0.3333, 0.5, 0.4867], ["N", 0.5, 0.8333, 0.4867], ["N", 0.5, 0.3333, 0.4867], ["N", 0.6667, 0.6667, 0.4867], ["N", 0.8333, 1.0, 0.4867], ["N", 0.6667, 0.1667, 0.4867], ["N", 0.8333, 0.5, 0.4867], ["N", 0.0, 0.8333, 0.4867], ["N", 1.0, 0.3333, 0.4867], ["Ga", 0.1667, 0.6667, 0.4438], ["Ga", 0.3333, 1.0, 0.4438], ["Ga", 0.1667, 0.1667, 0.4438], ["Ga", 0.3333, 0.5, 0.4438], ["Ga", 0.5, 0.8333, 0.4438], ["Ga", 0.5, 0.3333, 0.4438], ["Ga", 0.6667, 0.6667, 0.4438], ["Ga", 0.8333, 1.0, 0.4438], ["Ga", 0.6667, 0.1667, 0.4438], ["Ga", 0.8333, 0.5, 0.4438], ["Ga", 0.0, 0.8333, 0.4438], ["Ga", 1.0, 0.3333, 0.4438], ["N", 0.0, 0.5, 0.4298], ["N", 0.1667, 0.8333, 0.4298], ["N", 0.0, 0.0, 0.4298], ["N", 0.1667, 0.3333, 0.4298], ["N", 0.3333, 0.6667, 0.4298], ["N", 0.3333, 0.1667, 0.4298], ["N", 0.5, 0.5, 0.4298], ["N", 0.6667, 0.8333, 0.4298], ["N", 0.5, 0.0, 0.4298], ["N", 0.6667, 0.3333, 0.4298], ["N", 0.8333, 0.6667, 0.4298], ["N", 0.8333, 0.1667, 0.4298], ["Ga", 0.0, 0.5, 0.3869], ["Ga", 0.1667, 0.8333, 0.3869], ["Ga", 0.0, 0.0, 0.3869], ["Ga", 0.1667, 0.3333, 0.3869], ["Ga", 0.3333, 0.6667, 0.3869], ["Ga", 0.3333, 0.1667, 0.3869], ["Ga", 0.5, 0.5, 0.3869], ["Ga", 0.6667, 0.8333, 0.3869], ["Ga", 0.5, 0.0, 0.3869], ["Ga", 0.6667, 0.3333, 0.3869], ["Ga", 0.8333, 0.6667, 0.3869], ["Ga", 0.8333, 0.1667, 0.3869], ["N", 0.1667, 0.6667, 0.3729], ["N", 0.3333, 1.0, 0.3729], ["N", 0.1667, 0.1667, 0.3729], ["N", 0.3333, 0.5, 0.3729], ["N", 0.5, 0.8333, 0.3729], ["N", 0.5, 0.3333, 0.3729], ["N", 0.6667, 0.6667, 0.3729], ["N", 0.8333, 1.0, 0.3729], ["N", 0.6667, 0.1667, 0.3729], ["N", 0.8333, 0.5, 0.3729], ["N", 0.0, 0.8333, 0.3729], ["N", 1.0, 0.3333, 0.3729], ["H", 0.3333, 1.0, 0.3506], ["H", 0.1667, 0.1667, 0.3506], ["H", 0.3333, 0.5, 0.3506], ["H", 0.5, 0.8333, 0.3506], ["H", 0.6667, 0.6667, 0.3506], ["H", 0.6667, 0.1667, 0.3506], ["H", 0.8333, 0.5, 0.3506], ["H", 0.0, 0.8333, 0.3506], ["H", 1.0, 0.3333, 0.3506], ["Ga", 0.9977, 0.5025, 0.0015], ["Ga", 0.166, 0.8344, 0.0043], ["Ga", 0.9992, 0.0051, 0.001], ["Ga", 0.1675, 0.3354, 0.0002], ["Ga", 0.3294, 0.6662, 0.9996], ["Ga", 0.3295, 0.1689, 0.9988], ["Ga", 0.497, 0.5038, 0.0002], ["Ga", 0.6667, 0.8338, 0.9997], ["Ga", 0.4974, 0.0059, 0.9979], ["Ga", 0.6667, 0.3353, 0.0004], ["Ga", 0.8289, 0.6648, 0.0019], ["Ga", 0.8289, 0.1646, 0.0006], ["N", 0.166, 0.6665, 0.0156], ["N", 0.3342, 0.0048, 0.0147], ["N", 0.1655, 0.1689, 0.0151], ["N", 0.3316, 0.503, 0.0149], ["N", 0.4984, 0.837, 0.0114], ["N", 0.4983, 0.3357, 0.0126], ["N", 0.6635, 0.6682, 0.015], ["N", 0.8303, 0.9996, 0.0149], ["N", 0.6633, 0.1668, 0.0141], ["N", 0.8308, 0.4999, 0.0156], ["N", 0.9965, 0.8351, 0.0137], ["N", 0.9973, 0.3329, 0.013], ["Ga", 0.1671, 0.6659, 0.0577], ["Ga", 0.335, 0.0019, 0.057], ["Ga", 0.167, 0.167, 0.0571], ["Ga", 0.3332, 0.5004, 0.057], ["Ga", 0.4998, 0.8342, 0.0558], ["Ga", 0.4996, 0.3336, 0.0562], ["Ga", 0.6658, 0.6669, 0.0572], ["Ga", 0.8329, 0.9997, 0.0571], ["Ga", 0.666, 0.1664, 0.0567], ["Ga", 0.8329, 0.4996, 0.0576], ["Ga", 0.999, 0.8337, 0.0571], ["Ga", 0.9999, 0.333, 0.0565], ["N", 0.0, 0.5, 0.0709], ["N", 0.1667, 0.8333, 0.0709], ["N", 0.0, 0.0, 0.0709], ["N", 0.1667, 0.3333, 0.0709], ["N", 0.3333, 0.6667, 0.0709], ["N", 0.3333, 0.1667, 0.0709], ["N", 0.5, 0.5, 0.0709], ["N", 0.6667, 0.8333, 0.0709], ["N", 0.5, 0.0, 0.0709], ["N", 0.6667, 0.3333, 0.0709], ["N", 0.8333, 0.6667, 0.0709], ["N", 0.8333, 0.1667, 0.0709], ["Ga", 0.0, 0.5, 0.1137], ["Ga", 0.1667, 0.8333, 0.1137], ["Ga", 0.0, 0.0, 0.1137], ["Ga", 0.1667, 0.3333, 0.1137], ["Ga", 0.3333, 0.6667, 0.1137], ["Ga", 0.3333, 0.1667, 0.1137], ["Ga", 0.5, 0.5, 0.1137], ["Ga", 0.6667, 0.8333, 0.1137], ["Ga", 0.5, 0.0, 0.1137], ["Ga", 0.6667, 0.3333, 0.1137], ["Ga", 0.8333, 0.6667, 0.1137], ["Ga", 0.8333, 0.1667, 0.1137], ["N", 0.1667, 0.6667, 0.1278], ["N", 0.3333, 1.0, 0.1278], ["N", 0.1667, 0.1667, 0.1278], ["N", 0.3333, 0.5, 0.1278], ["N", 0.5, 0.8333, 0.1278], ["N", 0.5, 0.3333, 0.1278], ["N", 0.6667, 0.6667, 0.1278], ["N", 0.8333, 1.0, 0.1278], ["N", 0.6667, 0.1667, 0.1278], ["N", 0.8333, 0.5, 0.1278], ["N", 0.0, 0.8333, 0.1278], ["N", 1.0, 0.3333, 0.1278], ["Ga", 0.1667, 0.6667, 0.1706], ["Ga", 0.3333, 1.0, 0.1706], ["Ga", 0.1667, 0.1667, 0.1706], ["Ga", 0.3333, 0.5, 0.1706], ["Ga", 0.5, 0.8333, 0.1706], ["Ga", 0.5, 0.3333, 0.1706], ["Ga", 0.6667, 0.6667, 0.1706], ["Ga", 0.8333, 1.0, 0.1706], ["Ga", 0.6667, 0.1667, 0.1706], ["Ga", 0.8333, 0.5, 0.1706], ["Ga", 0.0, 0.8333, 0.1706], ["Ga", 1.0, 0.3333, 0.1706], ["N", 0.0, 0.5, 0.1846], ["N", 0.1667, 0.8333, 0.1846], ["N", 0.0, 0.0, 0.1846], ["N", 0.1667, 0.3333, 0.1846], ["N", 0.3333, 0.6667, 0.1846], ["N", 0.3333, 0.1667, 0.1846], ["N", 0.5, 0.5, 0.1846], ["N", 0.6667, 0.8333, 0.1846], ["N", 0.5, 0.0, 0.1846], ["N", 0.6667, 0.3333, 0.1846], ["N", 0.8333, 0.6667, 0.1846], ["N", 0.8333, 0.1667, 0.1846], ["Ga", 0.0, 0.5, 0.2275], ["Ga", 0.1667, 0.8333, 0.2275], ["Ga", 0.0, 0.0, 0.2275], ["Ga", 0.1667, 0.3333, 0.2275], ["Ga", 0.3333, 0.6667, 0.2275], ["Ga", 0.3333, 0.1667, 0.2275], ["Ga", 0.5, 0.5, 0.2275], ["Ga", 0.6667, 0.8333, 0.2275], ["Ga", 0.5, 0.0, 0.2275], ["Ga", 0.6667, 0.3333, 0.2275], ["Ga", 0.8333, 0.6667, 0.2275], ["Ga", 0.8333, 0.1667, 0.2275], ["N", 0.1667, 0.6667, 0.2415], ["N", 0.3333, 1.0, 0.2415], ["N", 0.1667, 0.1667, 0.2415], ["N", 0.3333, 0.5, 0.2415], ["N", 0.5, 0.8333, 0.2415], ["N", 0.5, 0.3333, 0.2415], ["N", 0.6667, 0.6667, 0.2415], ["N", 0.8333, 1.0, 0.2415], ["N", 0.6667, 0.1667, 0.2415], ["N", 0.8333, 0.5, 0.2415], ["N", 0.0, 0.8333, 0.2415], ["N", 1.0, 0.3333, 0.2415], ["H", 0.3333, 1.0, 0.2639], ["H", 0.1667, 0.1667, 0.2639], ["H", 0.3333, 0.5, 0.2639], ["H", 0.5, 0.8333, 0.2639], ["H", 0.6667, 0.6667, 0.2639], ["H", 0.6667, 0.1667, 0.2639], ["H", 0.8333, 0.5, 0.2639], ["H", 0.0, 0.8333, 0.2639], ["H", 1.0, 0.3333, 0.2639], ["Ti", 0.8259, 0.8165, 0.6704], ["N", 0.1968, 0.0559, 0.8119], ["O", 0.5712, 0.2058, 0.9046], ["O", 0.2629, 0.3225, 0.8224], ["Ti", 0.8557, 0.4991, 0.675], ["O", 0.9003, 0.5408, 0.7544], ["O", 0.7795, 0.2569, 0.809], ["O", 0.8482, 0.3452, 0.9192], ["O", 0.45, 0.2927, 0.8664], ["O", 0.4506, 0.7681, 0.883], ["O", 0.1618, 0.5154, 0.9152], ["Ti", 0.9676, 0.2648, 0.682], ["N", 0.9945, 0.3465, 0.8649], ["N", 0.2416, 0.8229, 0.9124], ["Ti", 0.9991, 0.8203, 0.9047], ["O", 0.6668, 0.6, 0.8637], ["Al", 0.1407, 0.185, 0.721], ["O", 0.6757, 0.3126, 0.7586], ["Ti", 0.3244, 0.4949, 0.6772], ["O", 0.6814, 0.0188, 0.9127], ["O", 0.1965, 0.8551, 0.6551], ["O", 0.9721, 0.4954, 0.8104], ["O", 0.0837, 0.1575, 0.7615], ["Al", 0.3795, 0.5108, 0.8124], ["O", 0.9217, 0.3945, 0.6988], ["Ti", 0.6318, 0.4445, 0.8812], ["O", 0.7529, 0.5234, 0.7042], ["O", 0.7, 0.1442, 0.859], ["N", 0.4402, 0.9837, 0.8681], ["O", 0.1276, 0.136, 0.8636], ["Ti", 0.5195, 0.9791, 0.6922], ["O", 0.1923, 0.0671, 0.7084], ["Ti", 0.5425, 0.1662, 0.8588], ["O", 0.2451, 0.8362, 0.7994], ["Ti", 0.0512, 0.9814, 0.84], ["Ti", 0.2896, 0.0304, 0.6825], ["O", 0.495, 0.5406, 0.9601], ["O", 0.7899, 0.8175, 0.7096], ["O", 0.2741, 0.5847, 0.807], ["Ti", 0.287, 0.3048, 0.8649], ["O", 0.8882, 0.9232, 0.8202], ["O", 0.726, 0.3687, 0.653], ["O", 0.6745, 0.8563, 0.8567], ["Ti", 0.2937, 0.9817, 0.9405], ["O", 0.6204, 0.9483, 0.8061], ["O", 0.8388, 0.1674, 0.6552], ["Ti", 0.6094, 0.9658, 0.876], ["O", 0.2684, 0.3339, 0.9063], ["O", 0.4563, 0.6122, 0.706], ["O", 0.1436, 0.3428, 0.6593], ["Ti", 0.6397, 0.0997, 0.7887], ["O", 0.7318, 0.3899, 0.8596], ["Al", 0.8343, 0.4989, 0.9402], ["O", 0.2987, 0.6419, 0.9589], ["O", 0.0215, 0.8403, 0.8654], ["Ti", 0.6718, 0.6616, 0.9384], ["O", 0.3813, 0.5102, 0.8556], ["Ti", 0.3677, 0.7151, 0.727], ["Ti", 0.0609, 0.5535, 0.7303], ["Ti", 0.4361, 0.4865, 0.7397], ["O", 0.6974, 0.5082, 0.9175], ["O", 0.4604, 0.6755, 0.7556], ["O", 0.2777, 0.3617, 0.7157], ["O", 0.9922, 0.0408, 0.961], ["Ti", 0.1516, 0.6612, 0.937], ["O", 0.513, 0.3703, 0.732], ["Ti", 0.4952, 0.1937, 0.7411], ["O", 0.3081, 0.6397, 0.654], ["O", 0.9749, 0.6496, 0.9183], ["O", 0.5615, 0.6598, 0.8146], ["O", 0.6803, 0.8129, 0.6533], ["Ti", 0.8344, 0.0116, 0.9375], ["O", 0.4386, 0.4761, 0.6536], ["Ti", 0.6968, 0.8401, 0.8155], ["O", 0.1882, 0.8313, 0.9643], ["Ti", 0.869, 0.3593, 0.8426], ["O", 0.1404, 0.9936, 0.9177], ["O", 0.9753, 0.1588, 0.9156], ["O", 0.3281, 0.1505, 0.6545], ["O", 0.5013, 0.1288, 0.8172], ["O", 0.1731, 0.6856, 0.8505], ["Ti", 0.9992, 0.3384, 0.904], ["O", 0.3351, 0.8398, 0.6984], ["Al", 0.8999, 0.0966, 0.7498], ["O", 0.5164, 0.9898, 0.6539], ["O", 0.5235, 0.6098, 0.9092], ["Ti", 0.8753, 0.3758, 0.7748], ["N", 0.2005, 0.3431, 0.9593], ["O", 0.6481, 0.6144, 0.7507], ["O", 0.3676, 0.419, 0.7766], ["Ti", 0.7148, 0.4961, 0.7409], ["N", 0.2918, 0.1423, 0.9581], ["Ti", 0.5375, 0.659, 0.8704], ["O", 0.839, 0.6633, 0.6545], ["O", 0.0256, 0.4018, 0.7562], ["Ti", 0.6639, 0.79, 0.7372], ["Ti", 0.1646, 0.174, 0.9369], ["O", 0.208, 0.5673, 0.7037], ["O", 0.7871, 0.1199, 0.961], ["Ti", 0.2306, 0.2117, 0.7881], ["Ti", 0.6599, 0.1824, 0.934], ["O", 0.5684, 0.8829, 0.72], ["O", 0.3398, 0.1563, 0.7659], ["N", 0.965, 0.1529, 0.7121], ["N", 0.4748, 0.1144, 0.7046], ["O", 0.9926, 0.5364, 0.9623], ["Ti", 0.1635, 0.6501, 0.8118], ["O", 0.4866, 0.0405, 0.9565], ["O", 0.7901, 0.6235, 0.9626], ["O", 0.7938, 0.1631, 0.7629], ["O", 0.4817, 0.0379, 0.765], ["O", 0.7816, 0.9185, 0.7627], ["Ti", 0.3047, 0.7992, 0.8768], ["Ti", 0.3362, 0.0203, 0.7955], ["O", 0.6978, 0.8276, 0.9591], ["O", 0.6982, 0.3341, 0.9604], ["O", 0.2144, 0.6835, 0.7502], ["O", 0.0239, 0.5544, 0.6507], ["Ti", 0.1757, 0.6914, 0.6736], ["Ti", 0.3158, 0.4903, 0.9366], ["O", 0.8378, 0.8231, 0.916], ["O", 0.976, 0.9655, 0.655], ["O", 0.0403, 0.6655, 0.7005]]}, "structure_after_r2scan": {"lattice_angstrom": [[9.567, 5.524, 0.0], [-9.567, 5.524, 0.0], [0.0, 0.0, 45.665]], "sites_fractional": [["Ga", 0.0039, 0.5058, 0.6114], ["Ga", 0.1699, 0.8387, 0.6139], ["Ga", 0.9982, 0.9983, 0.6155], ["Ga", 0.1629, 0.3337, 0.6171], ["Ga", 0.3337, 0.6646, 0.6137], ["Ga", 0.3349, 0.1678, 0.6146], ["Ga", 0.496, 0.4982, 0.6148], ["Ga", 0.6678, 0.8321, 0.6141], ["Ga", 0.5018, 0.9995, 0.6138], ["Ga", 0.6722, 0.3357, 0.6143], ["Ga", 0.8346, 0.6649, 0.6136], ["Ga", 0.8315, 0.1656, 0.6153], ["N", 0.1724, 0.6736, 0.5994], ["N", 0.3367, 0.0028, 0.6], ["N", 0.1657, 0.1683, 0.6022], ["N", 0.3285, 0.4959, 0.6001], ["N", 0.5009, 0.8313, 0.6005], ["N", 0.5028, 0.3343, 0.6015], ["N", 0.6648, 0.6624, 0.6004], ["N", 0.8337, 0.0009, 0.6004], ["N", 0.6674, 0.1672, 0.6005], ["N", 0.8355, 0.5017, 0.5988], ["N", 0.0018, 0.8341, 0.6002], ["N", 0.9994, 0.3341, 0.6011], ["Ga", 0.1681, 0.6684, 0.5571], ["Ga", 0.3339, 0.0003, 0.5575], ["Ga", 0.1661, 0.1672, 0.5586], ["Ga", 0.3322, 0.4989, 0.5577], ["Ga", 0.5002, 0.8329, 0.5577], ["Ga", 0.5007, 0.3337, 0.5582], ["Ga", 0.6662, 0.6658, 0.5578], ["Ga", 0.8336, 0.0003, 0.5579], ["Ga", 0.6672, 0.1669, 0.5578], ["Ga", 0.8332, 0.5004, 0.5568], ["Ga", 0.0004, 0.8336, 0.5577], ["Ga", 0.0002, 0.3328, 0.558], ["N", 0.0, 0.5, 0.5435], ["N", 0.1667, 0.8333, 0.5435], ["N", 0.0, 0.0, 0.5435], ["N", 0.1667, 0.3333, 0.5435], ["N", 0.3333, 0.6667, 0.5435], ["N", 0.3333, 0.1667, 0.5435], ["N", 0.5, 0.5, 0.5435], ["N", 0.6667, 0.8333, 0.5435], ["N", 0.5, 0.0, 0.5435], ["N", 0.6667, 0.3333, 0.5435], ["N", 0.8333, 0.6667, 0.5435], ["N", 0.8333, 0.1667, 0.5435], ["Ga", 0.0, 0.5, 0.5007], ["Ga", 0.1667, 0.8333, 0.5007], ["Ga", 0.0, 0.0, 0.5007], ["Ga", 0.1667, 0.3333, 0.5007], ["Ga", 0.3333, 0.6667, 0.5007], ["Ga", 0.3333, 0.1667, 0.5007], ["Ga", 0.5, 0.5, 0.5007], ["Ga", 0.6667, 0.8333, 0.5007], ["Ga", 0.5, 0.0, 0.5007], ["Ga", 0.6667, 0.3333, 0.5007], ["Ga", 0.8333, 0.6667, 0.5007], ["Ga", 0.8333, 0.1667, 0.5007], ["N", 0.1667, 0.6667, 0.4867], ["N", 0.3333, 1.0, 0.4867], ["N", 0.1667, 0.1667, 0.4867], ["N", 0.3333, 0.5, 0.4867], ["N", 0.5, 0.8333, 0.4867], ["N", 0.5, 0.3333, 0.4867], ["N", 0.6667, 0.6667, 0.4867], ["N", 0.8333, 1.0, 0.4867], ["N", 0.6667, 0.1667, 0.4867], ["N", 0.8333, 0.5, 0.4867], ["N", 0.0, 0.8333, 0.4867], ["N", 1.0, 0.3333, 0.4867], ["Ga", 0.1667, 0.6667, 0.4438], ["Ga", 0.3333, 1.0, 0.4438], ["Ga", 0.1667, 0.1667, 0.4438], ["Ga", 0.3333, 0.5, 0.4438], ["Ga", 0.5, 0.8333, 0.4438], ["Ga", 0.5, 0.3333, 0.4438], ["Ga", 0.6667, 0.6667, 0.4438], ["Ga", 0.8333, 1.0, 0.4438], ["Ga", 0.6667, 0.1667, 0.4438], ["Ga", 0.8333, 0.5, 0.4438], ["Ga", 0.0, 0.8333, 0.4438], ["Ga", 1.0, 0.3333, 0.4438], ["N", 0.0, 0.5, 0.4298], ["N", 0.1667, 0.8333, 0.4298], ["N", 0.0, 0.0, 0.4298], ["N", 0.1667, 0.3333, 0.4298], ["N", 0.3333, 0.6667, 0.4298], ["N", 0.3333, 0.1667, 0.4298], ["N", 0.5, 0.5, 0.4298], ["N", 0.6667, 0.8333, 0.4298], ["N", 0.5, 0.0, 0.4298], ["N", 0.6667, 0.3333, 0.4298], ["N", 0.8333, 0.6667, 0.4298], ["N", 0.8333, 0.1667, 0.4298], ["Ga", 0.0, 0.5, 0.3869], ["Ga", 0.1667, 0.8333, 0.3869], ["Ga", 0.0, 0.0, 0.3869], ["Ga", 0.1667, 0.3333, 0.3869], ["Ga", 0.3333, 0.6667, 0.3869], ["Ga", 0.3333, 0.1667, 0.3869], ["Ga", 0.5, 0.5, 0.3869], ["Ga", 0.6667, 0.8333, 0.3869], ["Ga", 0.5, 0.0, 0.3869], ["Ga", 0.6667, 0.3333, 0.3869], ["Ga", 0.8333, 0.6667, 0.3869], ["Ga", 0.8333, 0.1667, 0.3869], ["N", 0.1667, 0.6667, 0.3729], ["N", 0.3333, 1.0, 0.3729], ["N", 0.1667, 0.1667, 0.3729], ["N", 0.3333, 0.5, 0.3729], ["N", 0.5, 0.8333, 0.3729], ["N", 0.5, 0.3333, 0.3729], ["N", 0.6667, 0.6667, 0.3729], ["N", 0.8333, 1.0, 0.3729], ["N", 0.6667, 0.1667, 0.3729], ["N", 0.8333, 0.5, 0.3729], ["N", 0.0, 0.8333, 0.3729], ["N", 1.0, 0.3333, 0.3729], ["H", 0.3333, 1.0, 0.3506], ["H", 0.1667, 0.1667, 0.3506], ["H", 0.3333, 0.5, 0.3506], ["H", 0.5, 0.8333, 0.3506], ["H", 0.6667, 0.6667, 0.3506], ["H", 0.6667, 0.1667, 0.3506], ["H", 0.8333, 0.5, 0.3506], ["H", 0.0, 0.8333, 0.3506], ["H", 1.0, 0.3333, 0.3506], ["Ga", 0.9992, 0.5014, 0.0013], ["Ga", 0.1679, 0.8329, 0.0036], ["Ga", 0.0004, 0.0031, 0.0006], ["Ga", 0.1682, 0.3329, 0.0], ["Ga", 0.3306, 0.6642, 0.9995], ["Ga", 0.3307, 0.1664, 0.9984], ["Ga", 0.4989, 0.503, 0.9987], ["Ga", 0.6686, 0.8318, 0.9986], ["Ga", 0.4995, 0.0043, 0.9985], ["Ga", 0.6689, 0.3339, 0.9998], ["Ga", 0.83, 0.6627, 0.0011], ["Ga", 0.8297, 0.1623, 0.0006], ["N", 0.1675, 0.6653, 0.0155], ["N", 0.3353, 0.003, 0.0147], ["N", 0.1667, 0.1667, 0.0149], ["N", 0.3338, 0.5009, 0.0144], ["N", 0.5004, 0.835, 0.0113], ["N", 0.5, 0.335, 0.012], ["N", 0.6647, 0.6662, 0.0143], ["N", 0.8315, 0.9973, 0.0146], ["N", 0.6652, 0.1659, 0.0142], ["N", 0.8323, 0.4987, 0.0154], ["N", 0.9981, 0.8332, 0.0133], ["N", 0.9984, 0.3314, 0.0129], ["Ga", 0.1672, 0.666, 0.0575], ["Ga", 0.3348, 0.0017, 0.057], ["Ga", 0.1671, 0.1668, 0.057], ["Ga", 0.3337, 0.5002, 0.0567], ["Ga", 0.5003, 0.8339, 0.0556], ["Ga", 0.4998, 0.3337, 0.0558], ["Ga", 0.6658, 0.6665, 0.0567], ["Ga", 0.8328, 0.9993, 0.0569], ["Ga", 0.6662, 0.1665, 0.0567], ["Ga", 0.8329, 0.4996, 0.0573], ["Ga", 0.9992, 0.8335, 0.0568], ["Ga", 1.0, 0.3328, 0.0564], ["N", 0.0, 0.5, 0.0709], ["N", 0.1667, 0.8333, 0.0709], ["N", 0.0, 0.0, 0.0709], ["N", 0.1667, 0.3333, 0.0709], ["N", 0.3333, 0.6667, 0.0709], ["N", 0.3333, 0.1667, 0.0709], ["N", 0.5, 0.5, 0.0709], ["N", 0.6667, 0.8333, 0.0709], ["N", 0.5, 0.0, 0.0709], ["N", 0.6667, 0.3333, 0.0709], ["N", 0.8333, 0.6667, 0.0709], ["N", 0.8333, 0.1667, 0.0709], ["Ga", 0.0, 0.5, 0.1137], ["Ga", 0.1667, 0.8333, 0.1137], ["Ga", 0.0, 0.0, 0.1137], ["Ga", 0.1667, 0.3333, 0.1137], ["Ga", 0.3333, 0.6667, 0.1137], ["Ga", 0.3333, 0.1667, 0.1137], ["Ga", 0.5, 0.5, 0.1137], ["Ga", 0.6667, 0.8333, 0.1137], ["Ga", 0.5, 0.0, 0.1137], ["Ga", 0.6667, 0.3333, 0.1137], ["Ga", 0.8333, 0.6667, 0.1137], ["Ga", 0.8333, 0.1667, 0.1137], ["N", 0.1667, 0.6667, 0.1278], ["N", 0.3333, 1.0, 0.1278], ["N", 0.1667, 0.1667, 0.1278], ["N", 0.3333, 0.5, 0.1278], ["N", 0.5, 0.8333, 0.1278], ["N", 0.5, 0.3333, 0.1278], ["N", 0.6667, 0.6667, 0.1278], ["N", 0.8333, 1.0, 0.1278], ["N", 0.6667, 0.1667, 0.1278], ["N", 0.8333, 0.5, 0.1278], ["N", 0.0, 0.8333, 0.1278], ["N", 1.0, 0.3333, 0.1278], ["Ga", 0.1667, 0.6667, 0.1706], ["Ga", 0.3333, 1.0, 0.1706], ["Ga", 0.1667, 0.1667, 0.1706], ["Ga", 0.3333, 0.5, 0.1706], ["Ga", 0.5, 0.8333, 0.1706], ["Ga", 0.5, 0.3333, 0.1706], ["Ga", 0.6667, 0.6667, 0.1706], ["Ga", 0.8333, 1.0, 0.1706], ["Ga", 0.6667, 0.1667, 0.1706], ["Ga", 0.8333, 0.5, 0.1706], ["Ga", 0.0, 0.8333, 0.1706], ["Ga", 1.0, 0.3333, 0.1706], ["N", 0.0, 0.5, 0.1846], ["N", 0.1667, 0.8333, 0.1846], ["N", 0.0, 0.0, 0.1846], ["N", 0.1667, 0.3333, 0.1846], ["N", 0.3333, 0.6667, 0.1846], ["N", 0.3333, 0.1667, 0.1846], ["N", 0.5, 0.5, 0.1846], ["N", 0.6667, 0.8333, 0.1846], ["N", 0.5, 0.0, 0.1846], ["N", 0.6667, 0.3333, 0.1846], ["N", 0.8333, 0.6667, 0.1846], ["N", 0.8333, 0.1667, 0.1846], ["Ga", 0.0, 0.5, 0.2275], ["Ga", 0.1667, 0.8333, 0.2275], ["Ga", 0.0, 0.0, 0.2275], ["Ga", 0.1667, 0.3333, 0.2275], ["Ga", 0.3333, 0.6667, 0.2275], ["Ga", 0.3333, 0.1667, 0.2275], ["Ga", 0.5, 0.5, 0.2275], ["Ga", 0.6667, 0.8333, 0.2275], ["Ga", 0.5, 0.0, 0.2275], ["Ga", 0.6667, 0.3333, 0.2275], ["Ga", 0.8333, 0.6667, 0.2275], ["Ga", 0.8333, 0.1667, 0.2275], ["N", 0.1667, 0.6667, 0.2415], ["N", 0.3333, 1.0, 0.2415], ["N", 0.1667, 0.1667, 0.2415], ["N", 0.3333, 0.5, 0.2415], ["N", 0.5, 0.8333, 0.2415], ["N", 0.5, 0.3333, 0.2415], ["N", 0.6667, 0.6667, 0.2415], ["N", 0.8333, 1.0, 0.2415], ["N", 0.6667, 0.1667, 0.2415], ["N", 0.8333, 0.5, 0.2415], ["N", 0.0, 0.8333, 0.2415], ["N", 1.0, 0.3333, 0.2415], ["H", 0.3333, 1.0, 0.2639], ["H", 0.1667, 0.1667, 0.2639], ["H", 0.3333, 0.5, 0.2639], ["H", 0.5, 0.8333, 0.2639], ["H", 0.6667, 0.6667, 0.2639], ["H", 0.6667, 0.1667, 0.2639], ["H", 0.8333, 0.5, 0.2639], ["H", 0.0, 0.8333, 0.2639], ["H", 1.0, 0.3333, 0.2639], ["Ti", 0.8279, 0.8159, 0.6707], ["N", 0.1952, 0.0549, 0.8118], ["O", 0.5637, 0.1848, 0.9058], ["O", 0.2641, 0.3216, 0.8224], ["Ti", 0.8561, 0.4978, 0.6752], ["O", 0.8988, 0.5397, 0.7547], ["O", 0.7642, 0.27, 0.8091], ["O", 0.8521, 0.3398, 0.9193], ["O", 0.4521, 0.2919, 0.8671], ["O", 0.4747, 0.767, 0.8839], ["O", 0.1668, 0.5132, 0.9147], ["Ti", 0.9664, 0.2628, 0.6823], ["N", 0.9927, 0.342, 0.8653], ["N", 0.2663, 0.8229, 0.9134], ["Ti", 0.0015, 0.8187, 0.904], ["O", 0.6897, 0.6077, 0.8584], ["Al", 0.1391, 0.1833, 0.7212], ["O", 0.6754, 0.3089, 0.7574], ["Ti", 0.3226, 0.4923, 0.6772], ["O", 0.6942, 0.0196, 0.9117], ["O", 0.1981, 0.8549, 0.6552], ["O", 0.973, 0.4925, 0.8119], ["O", 0.0829, 0.1549, 0.7614], ["Al", 0.3797, 0.511, 0.8122], ["O", 0.9196, 0.3921, 0.6986], ["Ti", 0.6311, 0.4586, 0.8809], ["O", 0.7549, 0.5263, 0.7042], ["O", 0.7049, 0.148, 0.8582], ["N", 0.4499, 0.9752, 0.867], ["O", 0.132, 0.1383, 0.8636], ["Ti", 0.5225, 0.9796, 0.6918], ["O", 0.1927, 0.0666, 0.7085], ["Ti", 0.5431, 0.1632, 0.8601], ["O", 0.24, 0.8309, 0.8013], ["Ti", 0.0519, 0.9832, 0.8401], ["Ti", 0.2896, 0.0305, 0.6824], ["O", 0.4975, 0.537, 0.958], ["O", 0.7906, 0.8182, 0.71], ["O", 0.2736, 0.5837, 0.8064], ["Ti", 0.2916, 0.3069, 0.8647], ["O", 0.894, 0.9329, 0.8187], ["O", 0.7261, 0.3685, 0.653], ["O", 0.6898, 0.8647, 0.854], ["Ti", 0.3064, 0.9802, 0.9401], ["O", 0.6233, 0.9556, 0.8067], ["O", 0.8378, 0.1653, 0.6555], ["Ti", 0.6229, 0.9664, 0.8748], ["O", 0.2708, 0.3323, 0.9066], ["O", 0.4563, 0.6101, 0.7059], ["O", 0.1415, 0.3414, 0.6593], ["Ti", 0.6383, 0.1062, 0.7893], ["O", 0.7273, 0.3859, 0.8624], ["Al", 0.8436, 0.4964, 0.9398], ["O", 0.3003, 0.6342, 0.9592], ["O", 0.0243, 0.8406, 0.8647], ["Ti", 0.6774, 0.6552, 0.9363], ["O", 0.391, 0.5121, 0.8543], ["Ti", 0.3691, 0.7157, 0.7267], ["Ti", 0.064, 0.5547, 0.7308], ["Ti", 0.436, 0.4854, 0.7395], ["O", 0.7151, 0.509, 0.9163], ["O", 0.4641, 0.6774, 0.7552], ["O", 0.2756, 0.3599, 0.7157], ["O", 0.9963, 0.034, 0.9605], ["Ti", 0.1602, 0.6605, 0.9366], ["O", 0.5121, 0.369, 0.7317], ["Ti", 0.4932, 0.1921, 0.7412], ["O", 0.3068, 0.6368, 0.6541], ["O", 0.9892, 0.6536, 0.918], ["O", 0.5631, 0.6678, 0.8153], ["O", 0.6833, 0.8135, 0.6535], ["Ti", 0.8361, 0.0063, 0.9371], ["O", 0.4379, 0.4753, 0.6537], ["Ti", 0.7058, 0.8503, 0.8111], ["O", 0.1967, 0.8312, 0.9638], ["Ti", 0.8611, 0.354, 0.8443], ["O", 0.1479, 0.9882, 0.9169], ["O", 0.9799, 0.1527, 0.9152], ["O", 0.3301, 0.1511, 0.6545], ["O", 0.4934, 0.1238, 0.8184], ["O", 0.182, 0.6785, 0.8532], ["Ti", 0.0046, 0.3336, 0.9042], ["O", 0.3391, 0.8364, 0.6977], ["Al", 0.8991, 0.0951, 0.7508], ["O", 0.5154, 0.9922, 0.6537], ["O", 0.5522, 0.5938, 0.9031], ["Ti", 0.8772, 0.3803, 0.7757], ["N", 0.1958, 0.3341, 0.9591], ["O", 0.6485, 0.6127, 0.7506], ["O", 0.3702, 0.4213, 0.7767], ["Ti", 0.714, 0.4935, 0.7406], ["N", 0.2957, 0.1383, 0.9577], ["Ti", 0.5595, 0.6663, 0.8647], ["O", 0.8412, 0.664, 0.6544], ["O", 0.0291, 0.4067, 0.7569], ["Ti", 0.6629, 0.788, 0.7371], ["Ti", 0.1663, 0.1638, 0.9362], ["O", 0.2076, 0.5661, 0.704], ["O", 0.7907, 0.1155, 0.961], ["Ti", 0.2311, 0.2115, 0.7882], ["Ti", 0.6663, 0.1785, 0.9344], ["O", 0.5724, 0.8841, 0.7199], ["O", 0.3401, 0.1579, 0.7665], ["N", 0.962, 0.1504, 0.7126], ["N", 0.4729, 0.1099, 0.7047], ["O", 0.9986, 0.5337, 0.962], ["Ti", 0.163, 0.6468, 0.8146], ["O", 0.494, 0.0388, 0.9576], ["O", 0.7958, 0.6215, 0.9617], ["O", 0.8008, 0.1662, 0.7657], ["O", 0.4803, 0.0382, 0.7654], ["O", 0.7776, 0.9151, 0.7646], ["Ti", 0.3238, 0.7915, 0.8779], ["Ti", 0.3324, 0.0153, 0.7959], ["O", 0.7007, 0.8234, 0.9583], ["O", 0.704, 0.3332, 0.9601], ["O", 0.2186, 0.6899, 0.7493], ["O", 0.0239, 0.5539, 0.6507], ["Ti", 0.176, 0.6906, 0.6737], ["Ti", 0.3113, 0.4795, 0.9371], ["O", 0.8416, 0.8215, 0.9153], ["O", 0.9773, 0.9645, 0.6551], ["O", 0.0408, 0.6642, 0.7006]]}, "definitions": "The barrier for holes is the channel's valence edge less the insulator's, and that for electrons is the insulator's conduction edge less the channel's. By our own rule, the glass's valence edge passes over one filled level for every 20 anions, which in oxides usually puts it 0.2 to 0.7 eV under the highest, and with nitrogen can put it further. Its conduction edge passes over up to as many empty levels that are spread over fewer than ten atoms.", "run_times": ["r²SCAN and HSE06 on the channel's crystal (4 atoms): 11 s on 16 vCPUs (Intel Xeon).", "melt, quench and vibrations of the glass with PET-MAD, 6 runs (108 atoms): 2,006 to 2,192 s each on 4 vCPUs (AMD EPYC).", "r²SCAN relaxation of the glass in the DFT code, 6 runs (108 atoms): 226 to 893 s each on 16 vCPUs (AMD EPYC, Intel Xeon).", "levels of the glass in the DFT code, once with HSE06 and twice with dielectric-dependent PBE0, 6 runs (108 atoms): 317 to 508 s each on 16 vCPUs (AMD EPYC).", "melt and quench of the insulator on the channel with PET-MAD, 10 runs (291 atoms): 757 to 1,896 s each on 16 vCPUs (AMD EPYC, Intel Xeon).", "r²SCAN relaxation of the stack in the DFT code, 10 runs (381 atoms): 476 to 1,617 s each on 16 vCPUs (Intel Xeon)."]}